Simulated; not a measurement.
{"formula": "PdSe2", "space_group": "P2_1/c", "property": "phonon spectrum", "method": {"name": "harmonic phonons by finite displacements in r²SCAN+rVV10", "program": "The DFT code for the forces and phonopy 4.13 for the interpolation, with our own scripts for the force constants and sums", "known_error": "In our tests of r²SCAN on insulators without moments, the highest optical frequency at Γ, without any longitudinal shift, was typically 1.3% from the measured one (91 crystals) and the entropy at 298 K 1.2% (62), with nine in ten within about 6 and 4%, but one soft polar mode was 30% too low."}, "notes": ["The force constants are from frozen waves at 8 distinct wavevectors, on a superlattice that is at least 8 Å across.", "The LO–TO splitting is from Born charges and ε∞ found by perturbation theory with r²SCAN.", "The sums over the modes are given whether or not the crystal survives to each temperature, and leave out anharmonicity and thermal expansion.", "An instability between the calculated wavevectors could be missed, as could a weak one to a uniform strain.", "The Debye temperature is that of a Debye spectrum with the same mean frequency, and can lie far from the usual one, which rests on the sound waves.", "The dispersion's lines are in the reciprocal axes of the conventional cell, and run from Γ up to the wave that doubles the primitive cell. A point with * is interpolated, which is least sure for the lowest branches, and can make a real mode imaginary. At ζ = 0 the longitudinal modes have their shift for that direction. On a superlattice under 10 Å across, a low mode with * can be off by half or more, as one was in our test of HfVGe.", "Wavevectors q are in the reciprocal axes of the conventional cell."], "caution": "Some of these results are doubtful; see the notes after them.", "values": {"has_imaginary_modes": false, "highest_frequency_cm-1": 267, "optical_frequencies_at_gamma_cm-1": [78, 104, 122, 125, 134, 140, 143, 204, 209, 223, 223, 249, 251, 251, 263], "frequencies_at_zone_boundary_cm-1": {"q = (1/2, 0, 0)": [18, 23, 58, 87, 104, 121, 132, 135, 146, 150, 202, 213, 220, 222, 248, 249, 256, 259], "q = (0, 1/2, 0)": [33, 33, 80, 80, 94, 94, 123, 123, 174, 174, 179, 179, 235, 235, 239, 239, 264, 264], "q = (0, 0, 1/2)": [39, 39, 79, 79, 100, 100, 127, 127, 173, 173, 175, 175, 229, 229, 249, 249, 261, 261], "q = (1/2, 1/2, 0)": [42, 42, 82, 82, 107, 107, 123, 123, 173, 173, 186, 186, 237, 237, 240, 240, 261, 261], "q = (0, 1/2, 1/2)": [47, 47, 69, 69, 111, 111, 141, 141, 146, 146, 206, 206, 214, 214, 249, 249, 267, 267], "q = (1/2, 1/2, 1/2)": [52, 52, 76, 76, 110, 110, 138, 138, 152, 152, 203, 203, 218, 218, 249, 249, 267, 267], "q = (1/2, 0, 1/2)": [54, 54, 80, 80, 101, 101, 124, 124, 177, 177, 179, 179, 228, 228, 249, 249, 262, 262]}, "dispersion_cm-1": {"(ζ, 0, 0)": {"ζ = 0": [0, 0, 0, 78, 104, 122, 125, 134, 140, 143, 204, 209, 223, 224, 249, 251, 251, 263], "ζ = 1/8*": [6, 9, 24, 79, 104, 123, 124, 134, 141, 144, 204, 209, 222, 223, 249, 251, 252, 263], "ζ = 1/4*": [12, 17, 43, 82, 104, 123, 126, 134, 143, 147, 203, 211, 221, 223, 249, 250, 253, 261], "ζ = 3/8*": [16, 22, 54, 85, 104, 121, 130, 135, 146, 149, 203, 213, 220, 222, 248, 249, 255, 260], "ζ = 1/2": [18, 23, 58, 87, 104, 121, 132, 135, 146, 150, 202, 213, 220, 222, 248, 249, 256, 259]}, "(0, ζ, 0)": {"ζ = 0": [0, 0, 0, 78, 105, 122, 125, 136, 140, 143, 204, 209, 223, 223, 249, 251, 252, 263], "ζ = 1/8*": [6, 20, 33, 75, 103, 117, 126, 132, 146, 147, 198, 216, 216, 228, 248, 250, 253, 264], "ζ = 1/4*": [13, 41, 51, 79, 100, 106, 120, 129, 155, 155, 191, 206, 224, 230, 245, 247, 256, 265], "ζ = 3/8*": [22, 44, 61, 90, 98, 99, 112, 130, 164, 166, 183, 192, 230, 233, 242, 242, 261, 265], "ζ = 1/2": [33, 33, 80, 80, 94, 94, 123, 123, 174, 174, 179, 179, 235, 235, 239, 239, 264, 264]}, "(0, 0, ζ)": {"ζ = 0": [0, 0, 0, 78, 104, 122, 127, 134, 140, 143, 204, 209, 223, 224, 249, 251, 251, 263], "ζ = 1/8*": [8, 21, 38, 76, 102, 120, 124, 132, 146, 146, 200, 207, 223, 229, 247, 252, 252, 263], "ζ = 1/4*": [16, 41, 67, 71, 99, 110, 119, 133, 152, 155, 191, 200, 223, 236, 243, 252, 255, 262], "ζ = 3/8*": [27, 54, 61, 94, 96, 99, 120, 132, 161, 165, 183, 188, 225, 236, 245, 252, 258, 262], "ζ = 1/2": [39, 39, 79, 79, 100, 100, 127, 127, 173, 173, 175, 175, 229, 229, 249, 249, 261, 261]}}, "density_of_states": {"bin_width_cm-1": 20, "percent_of_modes": [1, 4, 8, 5, 8, 9, 9, 6, 6, 6, 7, 9, 14, 8]}, "mean_frequency_cm-1": 160, "mean_frequency_by_element_cm-1": {"Pd": 146, "Se": 167}, "debye_temperature_of_the_mean_frequency_K": 307, "widest_gap_cm-1": 0, "zero_point_energy_meV_per_atom": 29.7, "vibrational_free_energy_meV_per_atom": {"50 K": 29, "100 K": 24, "200 K": 3, "298 K": -29, "600 K": -171, "1000 K": -418}, "vibrational_entropy_J_per_K_mol_atoms": {"50 K": 4.9, "100 K": 13.3, "200 K": 26.7, "298 K": 35.9, "600 K": 52.8, "1000 K": 65.4}, "isochoric_heat_capacity_J_per_K_mol_atoms": {"50 K": 8.0, "100 K": 16.2, "200 K": 22.0, "298 K": 23.5, "600 K": 24.6, "1000 K": 24.8}, "isochoric_specific_heat_at_298_K_J_per_g_K": 0.267, "mean_on_site_force_constant_N_per_m": {"Pd": 170, "Se": 153}, "rms_displacement_along_one_axis_at_298_K_Å": {"Pd": 0.114, "Se": 0.11}, "rms_displacement_along_one_axis_at_0_K_Å": {"Pd": 0.041, "Se": 0.042}, "rms_displacement_by_axis_at_298_K_Å": {"Pd": {"a": 0.151, "b": 0.083, "c": 0.082}, "Se": {"a": 0.134, "b": 0.095, "c": 0.09}}}, "measured": ["Measured on PdSe2 (orthorhombic puckered pentagonal layered, Pbca): highest zone-centre phonon 271.5 cm⁻¹ (300 K, Raman)."], "structure": {"cell": {"a": 4.176, "b": 5.723, "c": 5.88, "beta": 110.62}, "sites": [["Pd", "2a", 0, 0, 0], ["Se", "4e", 0.191, 0.1098, 0.6658]], "relaxed_in": "r²SCAN+rVV10", "starting_structure": "a calculated one from the Alexandria database"}, "ground_state": {"method": "r²SCAN+rVV10", "program": "dft", "energy_above_hull_meV_per_atom": 10, "magnetic_order": "none"}, "notes_on_the_results": {"notes": ["The optical frequencies at Γ are without the shift of the longitudinal modes, which takes none above the highest.", "The zone's boundary is listed only where a wave doubles the cell. The softest mode there has 57% of its kinetic energy on Se and 43% on Pd, and moves the atoms mostly along c.", "The spectrum has no gap wider than 6 cm⁻¹.", "The displacements are rough, since they rest on long waves that slide layers, chains or molecules past one another.", "The remaining notes are on the crystal's structure and ground state.", "The crystal lies 10 meV per atom above another structure of this formula, one built by analogy with a form of PtSe₂, in space group P-3m1.", "In r²SCAN+rVV10, a gap as narrow as this crystal's is often half the real one, or less."]}, "run_times": {"this_property": ["r²SCAN+rVV10 single point (6 atoms, 384 k-points): 19 s on 4 vCPUs (AMD EPYC).", "r²SCAN+rVV10 single point, 52 runs: from 10 s (6 atoms, 384 k-points) to 38 s (12 atoms, 192 k-points) on 16 vCPUs (AMD EPYC), summing to 20 min.", "r²SCAN DFPT permittivity and Born charges with their ground state (6 atoms, 320 k-points, further k-points of its own for the field's response): 47 s on 16 vCPUs (AMD EPYC).", "phonopy, phonon spectrum and thermal properties from given force constants (6 atoms): 2 s on 4 vCPUs (AMD EPYC).", "phonopy, phonon density of states from given force constants (6 atoms): 2 s on 4 vCPUs (AMD EPYC).", "phonopy, phonon dispersion from given force constants (6 atoms): 1 s on 4 vCPUs (AMD EPYC).", "Together these used 5.7 vCPU-hours."]}}